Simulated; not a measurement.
{"formula": "NbRu3", "space_group": "Pm-3m", "property": "surface energy and work function", "of": {"face": "(1 1 1)", "termination": "NbRu3, with NbRu3 at 2.24 Å beneath it as cut"}, "method": {"name": "r²SCAN on a slab", "program": "dft", "known_error": "In our r²SCAN tests, work functions were 0.2 eV too low on average and up to 0.7 (37 faces of 16 crystals), and five elements' mean surface energies within 21% of measurement; compounds' are untested."}, "notes": ["The surface stress is rough: in our test on one face of a metal, it went from 0.8 to 1.9 N/m with the mesh and the thickness.", "The cut breaks 23.1 Nb–Ru (2.74 Å) and 23.1 Ru–Ru (2.74 Å) bonds per nm², for the two new faces together.", "The slab is bare and stoichiometric. A learned potential (PET-OMat) chose its cut and starting positions, from which r²SCAN relaxed it. A reconstruction may have been missed, and no other thickness was tried."], "values": {"surface_energy_J_per_m2": 2.41, "work_function_eV": 4.65, "tensile_surface_stress_averaged_over_directions_N_per_m": 2.3, "outer_atoms_move_out_from_slab_middle_A": {"Nb": -0.13, "Ru": -0.07}}, "structure": {"cell": {"a": 3.872}, "sites": [["Nb", "1a", 0, 0, 0], ["Ru", "3c", 0, 0.5, 0.5]], "relaxed_in": "r²SCAN", "starting_structure": "a calculated one from the Materials Project", "slab": {"atoms": 28, "thickness_A": 15.6, "surface_cell": {"a": 5.48, "b": 5.48, "gamma": 60.0}}}, "ground_state": {"method": "r²SCAN", "program": "dft", "energy_above_hull_meV_per_atom": 25, "magnetic_order": "none"}, "run_times": {"this_property": ["The learned potential PET-OMat, screening and relaxations of candidate slabs, 3 runs (at most 112 atoms): from 22 s (1 face) to 81 s (8 faces) on 16 vCPUs, summing to 2.2 min.", "r²SCAN relaxation in a fixed cell, 4 runs (cell with vacuum): from 45 s (16 atoms, 100 k-points, 4 steps) to 4.8 min (48 atoms, 35 k-points, 4 steps) on 16 vCPUs (AMD EPYC), summing to 9.4 min.", "r²SCAN single point, 3 runs (cell with vacuum): from 21 s (28 atoms, 100 k-points) to 2.2 min (48 atoms, 70 k-points) on 16 vCPUs, summing to 3.5 min.", "r²SCAN single point, 5 runs: from 8 s (4 atoms, 3,332 k-points) to 2.0 min (8 atoms, 1,680 k-points) on 4 vCPUs, summing to 4.7 min.", "Together these used 4.3 vCPU-hours.", "These runs were for 4 cuts of its faces together."]}}